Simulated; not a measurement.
{"formula": "Cs3Rb2PuF9", "space_group": "P-3m1", "property": "relaxed structure and formation energy", "method": {"name": "r²SCAN+U (U = 1 eV on Pu)", "program": "dft", "known_error": "On 18 oxides and halides of Np and Pu in our tests, each left out of the fit of its elements' energies, it missed measured formation enthalpies by 0.04 eV per atom on average, but, partly against estimated enthalpies, it put some halides 0.05 to 0.27 too low."}, "notes": ["A learned potential took the relaxation's first steps, and DFT finished it. No distortion of lower symmetry was looked for, except any that an order of spins or orbitals brings, so the crystal may be unstable against one.", "The values with spin–orbit coupling rest on a further run, with no atom moved and the spins started along c. All the others leave it out.", "The hull is built from a list of measured and predicted phases of these elements, in the same method. Most of those were relaxed by a learned potential and then loosely by DFT, which in a few left the potential's cell as it was.", "The energies of the metals with a U, and of O₂, F₂ and Cl₂, each have a shift that is fitted to measured formation enthalpies.", "The density takes Pu's mass number as 244.", "A label such as Cs1 counts that element's sites, in the structure's order.", "The formation energy is relative to bcc Cs, bcc Rb, Pu's fitted energy and F₂'s fitted energy.", "Our list of phases has no other structure of this formula, so none was compared.", "The moments on plutonium are the spins alone, without the orbital moment, which opposes the spin and is usually as large or larger. The real moments on plutonium, and their order, may be quite different, or they may vanish.", "Plutonium has no stable isotope, so this crystal is radioactive.", "The formation energy isn't corrected for spin–orbit coupling.", "In our tests on NpO₂ and PuO₂, the gap in r²SCAN+U was 0.9 to 1.4 eV too narrow (against the measured gaps in McCleskey et al., J. Appl. Phys. 113, 013515, 2013).", "r²SCAN+U can choose the wrong magnetic order, or give one to a crystal that really has none."], "caution": "Some of these results are doubtful; see the notes after them.", "values": {"formation_energy_eV_per_atom": -3.241, "energy_above_hull_meV_per_atom": 55, "band_gap_eV": 2.24, "gap_is_direct": true, "least_direct_gap_eV": 2.24, "density_g_per_cm3": 4.31, "volume_Å3_per_atom": 25.31, "magnetic_order": "ferromagnetic", "kind_of_order_is_decided_in_this_method": false, "net_moment_μB_per_formula_unit": 4.0, "band_gap_with_spin_orbit_eV": 2.31, "dimensions_of_bonding": 3, "is_polar": false, "nearest_neighbours_Å": {"Pu–F": 2.16, "Rb–F": 2.67, "Cs–F": 2.86}, "neighbours": {"Cs1": "12 F (6 at 3.48 and 6 at 3.53 Å) [CsF₁₂ cuboctahedron]", "Cs2": "9 F (3 at 2.86 and 6 at 3.70 Å)", "Rb": "6 F (3 at 2.67 and 3 at 2.73 Å) [RbF₆ octahedron, angles 83 to 99°]", "Pu": "6 F at 2.16 Å [PuF₆ octahedron, angles 85 to 95°]", "F1": "2 Rb at 2.67 Å and 4 Cs (2 at 2.86 and 2 at 3.53 Å)", "F2": "1 Pu at 2.16 Å, 1 Rb at 2.73 Å and 3 Cs (1 at 3.48 and 2 at 3.70 Å)"}, "shortest_distances_of_other_pairs_Å": {"Cs–Rb": 3.73}, "lowest_mixture_of_other_formulas": [{"formula": "Cs3PuF7", "space_group": "Cm", "share_of_atoms": 0.733, "formation_energy_eV_per_atom": -3.447, "structure_is_by_analogy": true}, {"formula": "RbF", "space_group": "Fm-3m", "share_of_atoms": 0.267, "formation_energy_eV_per_atom": -2.881, "structure_is_from": "the Materials Project"}], "energy_above_that_mixture_meV_per_atom": 55}, "structure": {"cell": {"a": 7.06, "c": 8.794}, "sites": [["Cs", "1a", 0, 0, 0], ["Cs", "2d", "1/3", "2/3", 0.2278], ["Rb", "2d", "1/3", "2/3", 0.8041], ["Pu", "1b", 0, 0, 0.5], ["F", "3e", 0.5, 0, 0], ["F", "6i", 0.1377, 0.8623, 0.6536]], "relaxed_in": "r²SCAN+U (U = 1 eV on Pu)", "before_relaxation": {"source": "a calculated one from the Alexandria database", "space_group": "P-3m1", "cell": {"a": 7.198, "c": 8.8}, "sites": [["Cs", "1a", 0, 0, 0], ["Cs", "2d", "1/3", "2/3", 0.229], ["Rb", "2d", "1/3", "2/3", 0.8018], ["Pu", "1b", 0, 0, 0.5], ["F", "3e", 0.5, 0, 0], ["F", "6i", 0.1386, 0.8614, 0.6469]]}}, "notes_on_the_results": {"notes": ["The magnetic order is undecided, since the lowest states are too close to rank with confidence. The spins lie 7.1 Å or more apart and hardly couple, so they would be paramagnetic at all but the lowest temperatures.", "Occupations of the f shells' natural orbitals, out of 1 for each spin, with U = 1 eV on Pu: Pu, majority 0.99 × 4, 0.14 × 2, 0.07 and minority 0.11 × 2, 0.09, 0.04 × 2, 0.03, 0.00. These 5f orbitals are found without spin–orbit coupling, which would mix them, so the real states are combinations of them.", "The electrons with a U may settle in several states, and this is the lowest that a search found in this cell.", "The band gap is direct, at K. Both edges of the gap belong to the majority spin. The conduction bands are as low at A, to within 0.01 eV."]}, "run_times": {"relaxation_and_ground_state": ["The learned potential PET-OMat, first guess at the structure, which DFT may not use (15 atoms): 10 s on 4 vCPUs (Intel Xeon).", "r²SCAN+U single point, 7 runs (spin-polarised): from 20 s (15 atoms, 18 k-points, light settings) to 54 s (15 atoms, 48 k-points, light settings) on 4 vCPUs (Intel Xeon), summing to 4.6 min.", "r²SCAN+U single point, 5 runs (spin-polarised): from 22 s (30 atoms, 24 k-points, light settings) to 53 s (30 atoms, 72 k-points) on 16 vCPUs (Intel Xeon), summing to 2.8 min.", "r²SCAN+U search for the lowest filling of the orbitals, 2 runs (15 atoms, 9 k-points, spin-polarised, light settings): 21 to 64 s each on 4 vCPUs (Intel Xeon).", "r²SCAN+U relaxation (15 atoms, 36 k-points, spin-polarised, 7 steps): 47 s on 16 vCPUs (Intel Xeon).", "r²SCAN+U single point with band energies, 2 runs (15 atoms, 144 k-points, spin-polarised): 26 s (bands at 25 k-points) and 28 s (bands at 14 k-points) on 16 vCPUs (Intel Xeon).", "r²SCAN+U single point with band energies (15 atoms, 18 k-points, bands at 13 k-points, spin-polarised): 31 s on 4 vCPUs (AMD EPYC).", "r²SCAN+U+SOC single point with band energies (15 atoms, 18 k-points, bands at 13 k-points): 83 s on 16 vCPUs (Intel Xeon).", "Together these used 2.0 vCPU-hours."]}}